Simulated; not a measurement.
{"formula": "CuGaSe2", "space_group": "I-42d", "property": "an insulator's quasiparticle gap, with spin–orbit coupling", "method": {"name": "G₀W₀ with spin–orbit coupling, starting from the crystal as relaxed in r²SCAN", "program": "dft", "run_in": "G₀W₀ with spin–orbit coupling", "as_run": ["G₀W₀ from r²SCAN, by the DFT code, on the structure that r²SCAN relaxed in the DFT code, with the screening's full dependence on frequency and without phonons. Each band edge is then moved as spin–orbit coupling moves it in r²SCAN."], "by_quantity": ["band gap, least direct gap: G₀W₀ from r²SCAN, plus r²SCAN's shift by spin–orbit coupling"], "in_general": "One step of many-body perturbation theory corrects the band edges, usually r²SCAN's. With elements beyond Ni, each then moves as spin–orbit coupling moves it in r²SCAN. Excitons and phonons are left out. On 23 heavy-atom crystals it missed measured gaps by 0.2 eV on average and 0.9 at worst, mostly too wide. Beyond those, CsF's was 0.8 too narrow. Those tests extrapolated the basis, where this calculation takes the DFT code's correction for it, and their errors needn't hold where compact d or f levels form a band edge. The DFT code calculates the quasiparticle levels, and r²SCAN's with and without the coupling. Our own scripts extrapolate the first in k-points, apply the DFT code's correction for the incomplete basis, interpolate them onto the crystal's denser bands, and add the coupling's effect.", "caveats": ["No parameter was fitted to measurement, but r²SCAN is G₀W₀'s usual start here because it came nearest to measured gaps in tests, which may have included this crystal."]}, "notes": ["G₀W₀ from r²SCAN, by the DFT code, on the structure that r²SCAN relaxed in the DFT code, with the screening's full dependence on frequency and without phonons. Each band edge is then moved as spin–orbit coupling moves it in r²SCAN."], "caution": "Some of these results are doubtful; see the notes after them.", "structure": {"cell": {"a": 5.608, "c": 11.097}, "sites": [["Cu", "4a", 0, 0, 0], ["Ga", "4b", 0, 0, 0.5], ["Se", "8d", 0.2464, 0.25, 0.125]], "relaxed_in": "r²SCAN", "starting_structure": "a measured one from the Crystallography Open Database"}, "values": {"band_gap_by_G₀W₀_plus_r²SCAN's_shift_by_spin–orbit_coupling_in_eV": 1.31, "least_direct_gap_by_G₀W₀_plus_r²SCAN's_shift_by_spin–orbit_coupling_in_eV": 1.31, "excess_of_the_least_direct_gap_over_the_band_gap_by_G₀W₀_plus_r²SCAN's_shift_by_spin–orbit_coupling_in_eV": 0}, "notes_on_the_results": {"notes": ["Band gap in G₀W₀, with spin–orbit coupling: 1.31 eV, direct, at Γ. Without the coupling the band gap is 1.34 eV. The steps and the error that follow are of that gap.", "In r²SCAN, G₀W₀'s two edge states lie 0.57 eV apart. With bare exact exchange in place of r²SCAN's exchange and correlation they would lie 9.0 eV apart, so screening takes back 7.7 eV. The quasiparticles' weights Z are 0.69 at the top and 0.76 at the bottom.", "Convergence: 75 k-points, with the screening and the empty bands cut off at 100 eV, give an unconverged 0.93 eV between the final edge states. Extrapolating the mesh, from 32 and 75 points, changes that by +0.07 eV. The DFT code's own correction for the incomplete basis, taken from two further runs on that finer mesh, one without it and one with it and with the program's own choice of bands and screening cutoff, changes those states' separation by +0.35 eV. The numerical error is about ±0.26 eV, mostly from the basis. That error's share from the basis isn't measured for this crystal, but is taken as 40% of the correction, and at least 0.25 eV.", "The compact d levels of Cu converge very slowly with the basis in GW, so where they form a band edge, the gap rests on the DFT code's correction for that basis, and may be off by a few tenths of an eV."], "on_the_method": {"caveats": ["The compact d levels of Cu converge very slowly with the basis in GW, so where they form a band edge, the gap rests on the DFT code's correction for that basis, and may be off by a few tenths of an eV.", "The numerical error is about ±0.26 eV, mostly from the basis. That error's share from the basis isn't measured for this crystal, but is taken as 40% of the correction, and at least 0.25 eV."], "uncertainty_of_the_calculation": {"band gap": "0.26 eV"}}}, "run_times": {"this_calculation": ["G₀W₀@r²SCAN quasiparticle energies with their ground state (8 atoms, 32 k-points, 460 bands, 100 eV screening cutoff): 2.9 min on 4 vCPUs (Intel Xeon).", "G₀W₀@r²SCAN quasiparticle energies with their ground state (8 atoms, 75 k-points, 460 bands, 100 eV screening cutoff): 6.4 min on 16 vCPUs (Intel Xeon).", "G₀W₀@r²SCAN quasiparticle energies without the basis correction, with their ground state (8 atoms, 75 k-points, 460 bands, 100 eV screening cutoff): 54 s on 4 vCPUs (Intel Xeon).", "G₀W₀@r²SCAN quasiparticle energies with the basis correction, with their ground state (8 atoms, 75 k-points, 308 bands, 100 eV screening cutoff): 56 s on 4 vCPUs (Intel Xeon).", "r²SCAN single point with band energies, 2 runs (8 atoms, 147 k-points): 8 s (bands at 1 k-point) and 10 s (bands at 11 k-points) on 4 vCPUs (Intel Xeon).", "r²SCAN+SOC single point with band energies (8 atoms, 5×5×5 k-mesh, with a search for the band edges over many further k-points): 2.2 min on 16 vCPUs (Intel Xeon).", "Together these used 2.6 vCPU-hours."]}}